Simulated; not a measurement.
{"formula": "YSc2HfP4", "space_group": "P2/m", "property": "plasma frequency and Fermi velocity", "method": {"name": "r²SCAN", "program": "The DFT code and BoltzTraP2 26.3.1", "known_error": "In our tests on 28 metals, its plasma frequencies missed the measured ones by 13% in the median and were mostly too high, most of all in the magnets Fe and FeSn, at 1.7 and 2.6 times the measured."}, "notes": ["BoltzTraP2 interpolated the bands from 950 irreducible k-points. The sums over the Fermi surface are at 300 K, without spin–orbit coupling. The plasma frequency is Drude's, unscreened. All electrons are taken to have one mean free path λ, which isn't calculated. Correlations that make electrons heavier are left out."], "structure": {"cell": {"a": 6.567, "b": 3.801, "c": 6.601, "beta": 109.36}, "sites": [["Y", "1a", 0, 0, 0], ["Sc", "1e", 0.5, 0.5, 0], ["Sc", "1g", 0.5, 0, 0.5], ["Hf", "1f", 0, 0.5, 0.5], ["P", "2m", 0.2517, 0, 0.7411], ["P", "2n", 0.2585, 0.5, 0.2628]], "relaxed_in": "r²SCAN", "starting_structure": "a calculated one from the Alexandria database"}, "values": {"plasma_frequency_eV": 4.27, "rms_fermi_velocity_1e5_m_per_s": 8.18, "resistivity_times_mean_free_path_1e-16_ohm_m2": 22.2, "lowest_plasma_frequency_eV": 4.25, "highest_plasma_frequency_eV": 4.3, "resistivity_times_mean_free_path_along_best_axis_1e-16_ohm_m2": 22.0, "resistivity_times_mean_free_path_along_worst_axis_1e-16_ohm_m2": 22.6}, "ground_state": {"method": "r²SCAN", "program": "dft", "energy_above_hull_meV_per_atom": 26, "magnetic_order": "none"}, "notes_on_the_results": {"notes": ["The plasma frequency is 4.30 eV along b, 4.26 at 3° from the normal to the bc plane and 4.25 at 3° from c, with a root mean square of 4.27. On their own k-mesh, these sums have 0.20 states per eV and atom at the Fermi level.", "The resistivity times λ is 22.0 × 10⁻¹⁶ Ω m² along b, 22.1 at 8° from [101] and 22.6 at 8° from [10−1], with a harmonic mean of 22.2."]}, "run_times": {"this_property": ["r²SCAN single point with band energies, 5 runs (8 atoms, 288 k-points): from 9 s (bands at 134 k-points) to 12 s (bands at 370 k-points) on 16 vCPUs, summing to 50 s.", "BoltzTraP2, band interpolation and Boltzmann transport, 3 runs (8 atoms, 5 bands): from 6 s (134 irreducible k-points) to 7 s (950 irreducible k-points) on 4 vCPUs (Intel Xeon), summing to 19 s.", "Together these used 15 vCPU-minutes."]}}